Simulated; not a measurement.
{"formula": "AgNTe2", "space_group": "Cmmm", "property": "optical response and colour of a metal", "method": {"name": "r²SCAN+rVV10", "program": "dft", "known_error": "In our tests on 21 metals, its reflectance near 633 nm missed the measured one by 4 percentage points in the median, but by 19 to 28 in copper, TiN and AuAl₂, and in an earlier test by 38 in VN."}, "notes": ["The spectrum is that of independent particles, without local fields or spin–orbit coupling. The free electrons' damping isn't calculated, but taken as 0.1 eV. The transitions between bands are smeared by 0.1 eV, and their lifetimes, which would smooth peaks and dips, are left out.", "r²SCAN+rVV10 puts the filled d bands of Ag too high, so any transitions from them begin too low, in a true metal by some tenths of an eV. Local fields would change ε most for light polarised perpendicular to its layers.", "The lowest plasmon is taken as the first energy at which ε₁ rises through zero with an ε₂ under 2, or under 5 if that zero is sharp. The strongest peak of energy loss can lie far higher."], "values": {"unscreened_plasma_energy_of_free_electrons_eV": 4.68, "least_unscreened_plasma_energy_over_polarisations_eV": 0.07, "polarisation_of_plasmon_and_onset": "along a", "lowest_plasmon_eV": 2.95, "interband_onset_eV": null, "width_of_clear_window_above_plasmon_eV": 0.0, "reflectance_percent": {"450 nm": 44, "550 nm": 57, "633 nm": 57, "650 nm": 57}, "permittivity_at_633_nm": {"ε1": -4.8, "ε2": 3.3}, "dip_in_reflectance": {"wavelength_nm": 410, "reflectance_percent": 14}, "interband_ε2": {"0.5 eV": 56, "0.75 eV": 14, "1 eV": 6.4, "1.25 eV": 14, "1.5 eV": 11, "2 eV": 3.1, "3 eV": 2.1, "5 eV": 3.9}, "plasmonic_quality_−ε1/ε2_at_633_nm": 1.5, "colour_CIELAB": {"L*": 80, "a*": -9, "b*": 14, "C*": 17}, "sunlight_absorbed_by_an_opaque_piece_percent": 42, "daylight_through_a_10_nm_film_percent": 53, "width_of_hyperbolic_range_eV": 1.51, "absorption_of_a_small_sphere_in_water_um2_per_um3": {"400 to 700 nm": 37, "700 to 1350 nm": 4.9}, "mean_interband_ε2_from_800_to_2500_nm": 18}, "structure": {"cell": {"a": 6.016, "b": 7.863, "c": 10.282}, "sites": [["Ag", "4g", 0.2495, 0, 0], ["N", "4h", 0.409, 0, 0.5], ["Te", "8m", 0.25, 0.25, 0.1917]], "relaxed_in": "r²SCAN+rVV10", "starting_structure": "a calculated one from the Alexandria database"}, "ground_state": {"method": "r²SCAN+rVV10", "program": "dft", "energy_above_hull_meV_per_atom": 105, "magnetic_order": "none"}, "notes_on_the_results": {"notes": ["A reflectance is a flat surface's at normal incidence, and the colour is that of its mirror reflection in daylight. They and ε are means over polarisations. The film is free-standing, and the sunlight is AM1.5G. The sphere is far smaller than the wavelength, and a value for a range is a mean over photon energy. The dip is the lowest clear local minimum from 390 to 750 nm, and its place is only rough.", "The crystal is so anisotropic that the film is calculated from the whole tensor of ε, and not from its mean. The film's value is the daylight that passes through flat grains which are much wider than the wavelength, averaged over all their orientations, for unpolarised light that falls face on. A single crystal 10 nm thick would pass 42 to 63%, depending on its orientation. A film whose grains are far smaller than its thickness would pass 53%, by Bruggeman's effective medium. We haven't tested either model of the grains against a measured film, and grains of a size between them can give a value outside both.", "The free electrons' plasma energy is 4.68 eV (7.2 along a, 3.6 along b and 0.1 along c). The plasmon is given for light polarised along a, where the crystal conducts best. With the transitions between bands, the lowest plasmon lies at 2.95 eV, where that polarisation's ε₁ rises through zero and ε₂, with the free electrons' part, is 1.5. By axis, the lowest plasmons are: 2.95 eV along a, 0.82 eV along b and 1.76 eV along c.", "Up to 8 eV, the mean ε₂ of the transitions between bands has 5 peaks, of which the lowest in energy and the most prominent are 56 at 0.5 eV, 17 at 1.2 eV, 5.0 at 3.4 eV and 7.7 at 5.7 eV. For light polarised along a, the ε₂ of the transitions between bands is already over 1 at 0.3 eV, the lowest energy that is looked at, so no onset is given. But it falls under 1 higher up. Counting only energies below 5 eV, it stays there longest from 1.97 eV, and that stretch ends at 2.80 eV. It is over 1 at the plasmon, so no clear window, in which it would stay under 1, opens there.", "At 633 nm, by axis, ε is −16 + 1.7i along a, −4.4 + 5.3i along b and 5.4 + 2.9i along c. Depending on the polarisation, it reflects 95% along a, 56% along b and 20% along c, a contrast of 75 points.", "Between 0.5 and 5 eV, a small sphere of it in water absorbs with its most prominent peak at 2.73 eV, where its cross-section for each volume is 101 μm² per μm³ and ε is −3.5 + 1.2i for the polarisation that absorbs most. The sphere's plasmon needs ε₁ near −3.5 and a small ε₂.", "From 3.60 eV to 5.11 eV the crystal is hyperbolic: ε₁ is negative for one polarisation and positive for another, and in both larger in size than ε₂. The loss matters least at 4.44 eV, where ε is −3.2 + 1.9i along a, 3.0 + 7.3i along b and 5.1 + 1.7i along c. Its lower end is set by the negative ε₁, and just beyond it ε is −7.0 + 7.2i along a. Its upper end is set by the negative ε₁, and just beyond it ε is −1.2 + 1.3i along a. The next widest such range is from 0.30 to 1.38 eV.", "The remaining notes are on the crystal's structure and ground state.", "The crystal's relaxation began in space group P-1 with 8 atoms in the primitive cell, and ended within 0.03 Å of the higher symmetry of space group Cmmm."]}, "run_times": {"this_property": ["r²SCAN+rVV10 single point with independent-particle optics (8 atoms, 252 k-points, 124 bands, k·p interpolation between the k-points): 68 s on 16 vCPUs (AMD EPYC)."]}}